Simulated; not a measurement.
{"formula": "Ba2Ti6O11N2", "space_group": "Cm", "property": "elastic stiffness", "method": {"name": "r²SCAN, from the stresses under strains of about 1% with the atoms relaxed, at 0 K", "program": "dft", "known_error": "In our tests of r²SCAN on semiconductors and insulators without moments, the bulk modulus was typically 6% from the measured one (167 crystals), and the shear modulus 4%, mostly too high (57)."}, "notes": ["The constants are the independent ones, in Voigt's notation, with x along a and y in the plane of a and b.", "The first three moduli are a polycrystal's, as Hill's means of Reuss's and Voigt's bounds, and they give the sound speeds and the Debye temperature. The hydrostatic bulk modulus is a single crystal's, in the limit of zero pressure. The minimum conductivity is Cahill's estimate of what vibrations alone would carry in the same solid fully disordered, at high temperature, and isn't the crystal's.", "An elastically stable crystal can still have unstable vibrations.", "The remaining notes are on the crystal's structure and ground state.", "The gap in r²SCAN is typically 20 to 30% too narrow, by our tests."], "caution": "The crystal's structure or ground state is in some doubt; see the notes after the results.", "values": {"bulk_modulus_GPa": 145, "shear_modulus_GPa": 73.3, "young_modulus_GPa": 188, "poisson_ratio": 0.28, "elastically_stable": true, "elastic_constants_GPa": {"C11": 169, "C12": 111, "C13": 91.4, "C22": 317, "C23": 96.3, "C33": 274, "C44": 91.7, "C55": 54.1, "C66": 84.2, "C15": 0.2, "C25": 3.2, "C35": 9.9, "C46": 8.3}, "density_g_per_cm3": 4.73, "hydrostatic_bulk_modulus_GPa": 139, "bulk_modulus_bounds_GPa": [139, 151], "shear_modulus_bounds_GPa": [69.8, 76.8], "universal_anisotropy_index": 0.58, "bulk_over_shear_modulus": 1.98, "young_moduli_along_x_y_z_GPa": [117, 239, 217], "linear_compressibilities_along_x_y_z_per_TPa": [4.16, 1.14, 1.88], "longitudinal_sound_speed_km_per_s": 7.16, "transverse_sound_speed_km_per_s": 3.94, "mean_sound_speed_km_per_s": 4.39, "debye_temperature_K": 558, "minimum_lattice_thermal_conductivity_W_per_m_K": 1.5}, "structure": {"cell": {"a": 15.214, "b": 3.919, "c": 9.119, "beta": 98.45}, "sites": [["Ba", "2a", 0, 0, 0], ["Ba", "2a", 0.0974, 0, 0.5403], ["Ti", "2a", 0.3085, 0, 0.0151], ["Ti", "2a", 0.3785, 0, 0.3369], ["Ti", "2a", 0.4211, 0, 0.6752], ["Ti", "2a", 0.667, 0, 0.8641], ["Ti", "2a", 0.722, 0, 0.2099], ["Ti", "2a", 0.7895, 0, 0.542], ["O", "2a", 0.1873, 0, 0.8837], ["O", "2a", 0.3875, 0, 0.8642], ["O", "2a", 0.4216, 0, 0.1554], ["O", "2a", 0.4787, 0, 0.4783], ["O", "2a", 0.5533, 0, 0.7723], ["O", "2a", 0.6242, 0, 0.0649], ["O", "2a", 0.6819, 0, 0.3907], ["O", "2a", 0.7164, 0, 0.6852], ["O", "2a", 0.7918, 0, 0.0083], ["O", "2a", 0.8513, 0, 0.3455], ["O", "2a", 0.9155, 0, 0.6645], ["N", "2a", 0.2546, 0, 0.197], ["N", "2a", 0.312, 0, 0.5362]], "relaxed_in": "r²SCAN", "starting_structure": "a calculated one from the Alexandria database"}, "ground_state": {"method": "r²SCAN", "program": "dft", "energy_above_hull_meV_per_atom": 16, "magnetic_order": "none"}, "notes_on_the_results": {"notes": ["The remaining notes are on the crystal's structure and ground state.", "Learned potentials relaxed some other structures of this formula and put them higher, and DFT didn't calculate them, so one may still be lower."]}, "run_times": {"this_property": ["r²SCAN relaxation in a fixed cell for the elastic constants, 9 runs (21 atoms, 80 k-points): from 19 s (4 steps) to 83 s (9 steps) on 16 vCPUs, summing to 7.6 min."]}}